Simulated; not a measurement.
{"formula": "SrMgSbF", "space_group": "P4/nmm", "property": "point defect", "of": {"defect": "Mg vacancy"}, "method": {"name": "HSE06 supercell at one k-point, with the atoms held where r²SCAN left them after a search in PBEsol, and corrected for its size", "program": "VASP 6.6.1, with our DFT code for the band gap and the permittivities, and pydefect 0.10.1 for the correction"}, "notes": ["Charges from +2 to −2 were calculated, in a supercell of 48 atoms whose images lie 10.0 Å apart. There, at one mean-value k-point, away from Γ, VASP relaxed 19 defect structures with PBEsol, and then, with r²SCAN, the best at each charge that the defect held. A relaxation stops, often at its first step in the second functional, once it is predicted to gain under 4 meV more in the first or 8 meV in the second, and that gain is counted. One that runs out of steps may have up to 50 meV left. The size correction (after Kumagai and Oba) uses a static permittivity of 14.8 to 15.7 by axis.", "Only the nearest neighbours are listed, so longer bonds may be left out.", "The remaining notes are on the crystal's structure and ground state.", "The gap in r²SCAN is typically 20 to 30% too narrow, by our tests.", "With spin–orbit coupling a gap in r²SCAN is usually too narrow, so it needn't be nearer the real one than the gap without."], "caution": "Some of these results are doubtful; see the notes after them.", "values": {"host_band_gap_eV": 1.69, "stable_charges": [2, 0, -2], "further_charges_may_be_stable": true, "transition_levels": [{"charges": "+2/0", "above_valence_band_eV": 0.2, "below_conduction_band_eV": 1.48}, {"charges": "0/-2", "above_valence_band_eV": 0.41, "below_conduction_band_eV": 1.27}]}, "structure": {"origin_choice": 2, "cell": {"a": 4.467, "c": 9.442}, "sites": [["Sr", "2c", 0.25, 0.25, 0.3725], ["Mg", "2a", 0.75, 0.25, 0], ["Sb", "2c", 0.25, 0.25, 0.8121], ["F", "2b", 0.75, 0.25, 0.5]], "relaxed_in": "r²SCAN", "starting_structure": "a calculated one from the Alexandria database"}, "ground_state": {"method": "r²SCAN", "program": "our DFT code", "energy_above_hull_meV_per_atom": 24, "magnetic_order": "none"}, "notes_on_the_results": {"notes": ["VASP then ran HSE06 on three of the defect's structures and on the perfect cell, with the atoms held. Those are the states that were stable in r²SCAN or might become so, and the hybrid hasn't tested any other charge. The valence-band top is the perfect cell's highest level, moved by r²SCAN's step from its k-point to the true top, and the gap of 1.7 eV is HSE06's by our DFT code. These values leave out spin–orbit coupling, which narrows the ground state's gap by 0.17 eV.", "As the Fermi level rises through the gap, the defect's charge goes from +2 to 0, then −2. (+2/0) lies 0.20 eV above the valence-band top and 1.48 eV below the conduction-band bottom. It takes more than one electron at once, and there the charge +1 lies at most 0.20 eV higher (which is what a free hole adds to the charge of 0), so the size of any negative U isn't known. (0/−2) lies 0.41 eV above the valence-band top and 1.27 eV below the conduction-band bottom. It takes more than one electron at once (negative U), and there the charge −1 lies 0.28 eV higher by a hydrogen-like estimate.", "Counting from the valence-band top, the study from r²SCAN's energies, in the same gap, has (+2/0) at 0.16 eV; (0/−2) at 0.33 eV.", "At a charge of −2, its 4 nearest Sb (at first 2.85 Å away) move about 0.05 Å outwards, and its 4 nearest Mg (at first 3.16 Å away) move about 0.25 Å inwards. At a charge of 0, its 4 nearest Sb (at first 2.85 Å away) move by up to 0.2 Å outwards and 0.9 Å inwards, and its 4 nearest Mg (at first 3.16 Å away) move by up to 0.4 Å outwards and 0.3 Å inwards, and two Sb have formed a bond of 3.07 Å. At a charge of +2, one Sb atom nearby moves 1.9 Å towards the site, and then has 5 Mg at 2.90 to 3.88 Å, 2 Sb at 2.95 Å and 2 Sr at 3.96 to 4.00 Å.", "At a charge of 0 or above, the vacancy's holes can bond the anions around it in many ways. So further starting structures brought those anions together, or moved one towards the empty site. The most promising new structures, if any, were also relaxed in r²SCAN, and count where it finds them clearly lower. A still lower one isn't ruled out. That near the valence-band top, and at so high a charge, (+2/0) may not lie in the gap at all, given the error of the correction for the cell's size."], "on_the_method": {"known_error": "This sort of defect wasn't checked systematically, but donors' levels deeper than 0.1 eV were 0.3 eV from measured ones on average, and anion vacancies' 0.5 eV."}}, "run_times": {"this_property": ["Our DFT code, HSE06 single point with band energies (8 atoms, 75 k-points, bands at 3 k-points): 37 s on 16 vCPUs (AMD EPYC).", "Our DFT code, r²SCAN single point with band energies (8 atoms, 147 k-points, bands at 4 k-points): 7 s on 4 vCPUs (AMD EPYC).", "Our DFT code, r²SCAN DFPT Γ-point phonons, permittivity and Born charges with their ground state (8 atoms, 72 k-points, 200-point k-mesh for the density and further k-points of its own for the field's response): 53 s on 16 vCPUs (AMD EPYC).", "pydefect, finite-size charge corrections, 18 runs: 2 to 3 s each on 4 vCPUs, summing to 40 s.", "Its runs, timed or not, include those on the perfect crystal, and the semilocal search for the defect's structures."]}}